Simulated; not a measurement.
{"formula": "RbVO(PO4)", "space_group": "P2_12_12_1", "property": "piezoelectric response", "method": {"name": "r²SCAN+U (U = 1 eV on V), from the Berry phases and stresses of strained cells, the Born charges and the vibrations at Γ, at 0 K, with those charges from Berry phases, and with the electronic permittivity in HSE06, in its magnetic order", "program": "dft", "known_error": "In our tests of r²SCAN on three crystals like wurtzite, d₃₃ was 2 to 20% from the measured one, and a soft crystal's coefficients, or those whose electrons' and atoms' parts largely cancel, can be much further off; none of those tests was on a magnet."}, "notes": ["Perturbation theory here doesn't take r²SCAN with spin, so the electronic permittivity, on which k² and g rest in part, is HSE06's. In our tests HSE06's electronic permittivity was 5% below the measured one in MnO, and 7 to 25% below PBEsol+U's in four oxides.", "The coefficients are the independent ones of one domain, in Voigt's notation, with x along a and y in the plane of a and b. e is for a held strain, and d for a free crystal. Both change sign in the inverted crystal.", "The remaining notes are on the crystal's structure and ground state.", "A real form can lie above another if it is made at high pressure or temperature. DFT can also misrank two forms, as r²SCAN puts rutile above anatase, and hcp Co above bcc.", "r²SCAN+U can choose the wrong magnetic order, or give one to a crystal that really has none.", "A U can give moments to a compound with one d electron that really has none, as it does the metal SrVO₃, and VO₂, whose ions really pair."], "caution": "Some of these results are doubtful; see the notes after them.", "structure": {"cell": {"a": 7.622, "b": 7.925, "c": 8.335}, "sites": [["Rb", "4a", 0.1204, 0.045, 0.2725], ["V", "4a", 0.1119, 0.4625, 0.621], ["P", "4a", 0.1249, 0.3197, 0.9036], ["O", "4a", 0.0203, 0.93, 0.6752], ["O", "4a", 0.0619, 0.1405, 0.9352], ["O", "4a", 0.0682, 0.3318, 0.4811], ["O", "4a", 0.1886, 0.3933, 0.0639], ["O", "4a", 0.232, 0.669, 0.272]], "relaxed_in": "r²SCAN+U (U = 1 eV on V)", "starting_structure": "a measured one from the Crystallography Open Database"}, "values": {"largest_longitudinal_e_C_per_m2": 0.07, "largest_longitudinal_d_pC_per_N": 1.5, "largest_shear_d_pC_per_N": 3.2, "size_of_hydrostatic_d_pC_per_N": 0.0, "largest_longitudinal_g_mV_m_per_N": 32.4, "largest_thickness_coupling_k2_percent": 0.1, "largest_shear_thickness_coupling_k2_percent": 0.4, "largest_clamped_film_e31f_C_per_m2": 0.08, "largest_harvesting_figure_GPa": 0.13, "e_C_per_m2": {"e14": 0.07, "e25": 0.04, "e36": 0.07}, "d_pC_per_N": {"d14": 2.9, "d25": 2.0, "d36": 3.2}, "elastic_constants_GPa": {"C11": 72.7, "C12": 19.0, "C13": 21.2, "C22": 50.7, "C23": 39.3, "C33": 60.1, "C44": 24.6, "C55": 20.7, "C66": 21.1}}, "ground_state": {"method": "r²SCAN+U", "program": "dft", "energy_above_hull_meV_per_atom": 22, "magnetic_order": "ferromagnetic", "kind_of_order_is_decided_in_this_method": false}, "notes_on_the_results": {"notes": ["The longitudinal e is largest in size along (x, y, z) = (0.58, 0.58, 0.58), at +0.07 C/m². Of that, +0.02 comes from the electrons with the atoms held, and +0.05 from the atoms' shifts, to which the vibration at 1042 cm⁻¹ (63% O and 33% P, by kinetic energy) gives +0.07.", "A plate's most nearly longitudinal thickness vibration has a coupling k² of up to 0.1%, with the plate's normal along (x, y, z) = (0.60, 0.58, 0.55). Along it, the static permittivity with the cell held is 5.3, and the stiffness against stretching is 67 GPa. A shear thickness vibration's k² is up to 0.4%, with the normal along (x, y, z) = (0.74, 0.00, 0.67). Its motion is along (x, y, z) = (0.00, 1.00, 0.00), with an e of 0.07 C/m² in size and a stiffness at zero field of 22.6 GPa. The static permittivity along that normal is 5.2.", "In a film that its substrate holds in the plane, the transverse coefficient e₃₁,f, which is the charge on its faces for a stretch in the plane, is up to 0.08 C/m² in size, with the film's normal along (x, y, z) = (0.86, 0.38, 0.33). With that normal, e₃₁,f is −0.08 C/m² for a stretch along (x, y, z) = (0.03, −0.70, 0.71), against 0.00 for one across that. Of the −0.08, +0.01 comes from the electrons with the atoms held, and −0.09 from the atoms' shifts, to which the vibration at 1042 cm⁻¹ (63% O and 33% P, by kinetic energy) gives −0.17. The harvesting figure e₃₁,f²/ε is up to 0.13 GPa, with the normal along (x, y, z) = (0.90, 0.32, 0.29), where the film's relative permittivity is 4.8.", "In size, the largest longitudinal d is 1.5 pC/N, along (x, y, z) = (0.58, 0.58, 0.58). The largest voltage coefficient g of a plate with electrodes on its faces, which is d over the free crystal's permittivity, both along its normal, is 32.4 mV m/N, along (x, y, z) = (0.61, 0.57, 0.55). The largest shear coefficient of any cut is 3.2 pC/N in size, with the field along c, and the shear in the plane normal to the field. The crystal isn't polar, so an equal pressure on all sides gives no polarisation.", "No total e here reaches 0.1 C/m², and two programs' values can differ by 0.02 C/m², so e and the figures that follow from it are rough.", "For comparison, the crystal was relaxed again and calculated wholly in PBEsol, with a U of 2.4 eV on V. Its volume there is 0.1% smaller. Its gap on the k-mesh is then 2.66 eV. That gives a largest longitudinal e of 0.08 C/m² and d of 2.0 pC/N. That relaxation, and any run in PBEsol with phonons or Berry phases, count in this record's times, but not in its values.", "The remaining notes are on the crystal's structure and ground state.", "The crystal lies 22 meV per atom above another structure of this formula, one built by analogy with a form of RbTiPO₅, in space group Pna2_1.", "The magnetic order is undecided, since the lowest states are too close to rank with confidence.", "The gap depends on the order: in r²SCAN+U and on the same k-points, another state, with opposed spins and no net moment, has a gap that is 0.08 eV wider."]}, "run_times": {"this_property": ["r²SCAN+U finite-difference Γ-point phonons with their ground state (32 atoms, 36 k-points, spin-polarised): 43 min on 16 vCPUs (Intel Xeon).", "r²SCAN+U single point with Berry-phase polarisation, 56 runs (32 atoms, spin-polarised): from 29 s to 2.8 min (both of those: 4×4×4 k-mesh) on 16 vCPUs, summing to 74 min.", "HSE06 single point (32 atoms, 3×3×3 k-mesh, spin-polarised): 15 min on 16 vCPUs (Intel Xeon).", "HSE06 DFPT permittivity and Born charges with their ground state (32 atoms, 3×3×3 k-mesh, further k-points of its own for the field's response, spin-polarised): 19 min on 32 vCPUs (Intel Xeon).", "PBEsol+U single point, 2 runs (32 atoms, 3×3×3 k-mesh, spin-polarised): 79 to 83 s each on 4 vCPUs (Intel Xeon).", "PBEsol+U single point (32 atoms, 96 k-points, spin-polarised): 63 s on 16 vCPUs (Intel Xeon).", "PBEsol+U search for the lowest filling of the orbitals (32 atoms, 8 k-points, spin-polarised, light settings): 60 s on 4 vCPUs (Intel Xeon).", "PBEsol+U relaxation (32 atoms, 3×3×3 k-mesh, spin-polarised, 6 steps): 38 s on 16 vCPUs (Intel Xeon).", "PBEsol+U single point with band energies, 2 runs (32 atoms, 96 k-points, spin-polarised): 60 s (bands at 11 k-points) and 72 s (bands at 57 k-points) on 16 vCPUs (Intel Xeon).", "PBEsol+U DFPT Γ-point phonons, permittivity and Born charges with their ground state (32 atoms, 36 k-points, further k-points of its own for the field's response, spin-polarised): 6.5 min on 16 vCPUs (Intel Xeon).", "PBEsol+U single point with Berry-phase polarisation, 7 runs (32 atoms, 48 k-points, spin-polarised): 18 to 45 s each on 16 vCPUs (Intel Xeon), summing to 3.6 min.", "Together these used 50 vCPU-hours."]}}